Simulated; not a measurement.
{"step": "SiHBr3* → SiHBr2* + Br*", "face": "Mo₃Si(110)", "about": "Part of a network of reactions for the thermal atomic layer deposition of Mo3Si on itself. The slab was cut from the crystal at rev-vdW-DF2's lattice (a = 4.891 Å), and is 6.7 Å thick, with its lowest 44% of atoms held and Si outermost. In rev-vdW-DF2 it had the lowest surface energy of 15 endings of 5 low-index faces that aren't polar, each in its smallest cell, at chemical potentials midway between those of the film's equilibria with its two neighbouring solids. In rev-vdW-DF2's tests of this slab with Cl, CO and an adatom, a finer k-mesh than the energies' moved an energy of adsorption by up to 0.008 eV (0.5%), a wider cell (where the site was the same) by 0.005 eV (0.3%), and more held layers by 0.05 eV (3.1%), where the percentages are of those energies' mean size.", "method": "Plane-wave PAW DFT in our DFT code. rev-vdW-DF2 made the structures and vibrations, from starts that learned potentials proposed, and r²SCAN+rVV10, optB88-vdW and RPBE are single points on those structures. optB88-vdW is close kin to rev-vdW-DF2, so their agreement shows little, and RPBE has no dispersion, so it binds large fragments too weakly. A star marks what is adsorbed. Each fragment is alone in its cell on a clean face, where a film that grows is crowded and rough. Energies are electronic, with no zero-point energy unless they say so. The slab is Mo48Si24, with its lowest 32 atoms held, in a cell of 1.35 nm² by 25 Å, with a dipole correction. Its k-mesh is 2×2 shifted for structures and 3×3 shifted for energies, which are extrapolated from a Gaussian smearing of 0.2 eV. Each energy had a search for lower electronic states. rev-vdW-DF2's also tested for a magnet, and the other methods have spin only where it found one. Wavenumbers are with the slab held still, so by the reduced mass the stretch of a bond to one of its atoms is too low, by up to about half where that atom is much the lighter. Reactants and products are each at their lowest found, and apart, from runs that aren't among those timed here. For a metal complex that any cycle doses, a whole silane, H2, O2, O3 and N2O, that is only among the forms in which it lands from the gas. Free molecules and solids were relaxed in rev-vdW-DF2 too, in cells and meshes of their own, and each method has one cutoff for them and the slab. Atoms count as bonded within 1.22 times the sum of their covalent radii plus 0.1 Å, and hollows of different stacking aren't told apart.", "search": "The learned potential PET-MAD began 18 scans and 40 guesses with the bonds half made, and refined the lowest, which it also tried at 24 other places. Another learned potential climbed from 32 copies of the lowest tops. DFT tried 2 of the lowest paths, and a lower one may exist. Moves between sites and conformers are taken to be faster than the step. One calculator jumped between all these structures, which is the likely cause of any warning on its trajectory's energy.", "known_errors": ["Against 15 barriers of small molecules on Ru, Rh, Ir and NiAl, derived from measurements (three are those of functionals that match molecular beams, one of them RPBE), the mean absolute error was 0.41 eV (46% of the mean size) in rev-vdW-DF2, 0.50 (55%) in r²SCAN+rVV10, 0.35 (39%) in optB88-vdW and 0.16 (18%) in RPBE. On average rev-vdW-DF2 put the 7 from the gas 0.56 eV (77%) too low, the 5 splittings on the surface 0.29 eV (31%) too low and the 3 recombinations 0.28 eV (22%) too high. In rev-vdW-DF2, 29 differences between them of over 0.2 eV (0.87 on average) were 58% off, and 86% had the right sign. So rev-vdW-DF2 missed our pass mark (0.2 eV and 25%, with differences under 50% off and 85% right in sign). RPBE met it. Trends between faces are barely tested. No measured case had a halogen, a precursor or a large ligand, or was on Mo or a silicide.", "A random 162 steps were searched again on PET-MAD alone, about three times as hard and from another seed. In rev-vdW-DF2 its top was over 0.1 eV lower (about 14% of a typical barrier) in 24, and that much higher in 11. Only 10 of the lower ones were converged saddles that lead to the products, and those were at most 0.5 eV lower.", "As a test of the program alone, VASP made r²SCAN+rVV10 single points on the same structures for 1099 steps of smaller fragments without spin. Its barriers differed from our DFT code's by a mean 0.004 eV (0.6% of their mean size), and by at most 0.03."], "outcome": "The top is a saddle that was converged on DFT's forces, with a negative curvature along its mode. DFT relaxations from its two sides gave the structures before and after it. Those could stop at 0.05 eV/Å, so either may be a shelf and no true minimum. It's the highest point of a path of several stages, not all of which DFT followed. The reactants are still whole on both sides of this saddle, so it only changes how they're bound. A further search went on from there towards the products, and its top lies 0.69 eV lower in rev-vdW-DF2, though that is no converged saddle.", "top_above_the_reactants_eV": {"rev-vdW-DF2": 0.02, "r²SCAN+rVV10": 0.03, "optB88-vdW": 0.0, "RPBE": -0.07, "range": "0.10 eV, of values near zero (0.03 eV without RPBE)"}, "top_above_the_free_molecule_eV": {"rev-vdW-DF2": -0.59, "r²SCAN+rVV10": -0.61, "optB88-vdW": -0.66, "RPBE": 0.28, "range": "0.94 eV, 176% of their mean size (0.07 eV without RPBE)", "signs": "differ, but only by RPBE's"}, "reaction_energy_eV": {"rev-vdW-DF2": -1.38, "r²SCAN+rVV10": -1.24, "optB88-vdW": -1.34, "RPBE": -1.06, "range": "0.32 eV, 25% of their mean size (0.14 eV without RPBE)", "signs": "agree"}, "rates": {"about": "By transition-state theory, at kT/h over the highest in free energy of the top and the two sides, with no tunnelling, diffusion or count of equivalent paths. Where two fragments meet, a constant is per site, and is to be multiplied by both coverages. The adsorbate's atoms vibrate harmonically on a rigid slab, with imaginary modes and those under 50 cm⁻¹ raised to that, which understates the entropy of what is loosely bound.", "°C": [200, 300, 400], "forward": {"rev-vdW-DF2_zero_point_change_to_the_top_eV": -0.03, "rev-vdW-DF2_prefactor_over_the_top_at_300_°C_per_s": "1.9e+12", "log10_rate_constant_per_s": {"rev-vdW-DF2": [12.3, 12.3, 12.3], "r²SCAN+rVV10": [12.2, 12.2, 12.3], "optB88-vdW": [12.5, 12.5, 12.5], "RPBE": [13.0, 13.1, 13.0], "range": [0.8, 0.9, 0.7], "range_without_RPBE": [0.3, 0.3, 0.2]}}, "backward": {"rev-vdW-DF2_zero_point_change_to_the_top_eV": 0.0, "rev-vdW-DF2_prefactor_over_the_top_at_300_°C_per_s": "2.1e+12", "log10_rate_constant_per_s": {"rev-vdW-DF2": [-2.6, 0.0, 1.8], "r²SCAN+rVV10": [-1.2, 1.1, 2.8], "optB88-vdW": [-1.9, 0.6, 2.3], "RPBE": [1.5, 3.6, 4.9], "range": [4.1, 3.6, 3.1], "range_without_RPBE": [1.4, 1.1, 1.0]}}, "from_the_gas": {"about": "Of an ideal gas that is trapped at every collision, and then either leaves or takes this step, on 15 sites a nm².", "collisions_per_site_and_s_at_10_Pa": [4900.0, 4500.0, 4100.0], "log10_chance_per_collision": {"rev-vdW-DF2": [0.0, -0.1, -0.4], "r²SCAN+rVV10": [0.0, -0.1, -0.3], "optB88-vdW": [0.0, 0.0, -0.1], "RPBE": [-8.2, -7.2, -6.6], "range": [8.2, 7.2, 6.5], "range_without_RPBE": [0.0, 0.1, 0.3]}}}, "in_rev-vdW-DF2": {"apart": {"SiHBr3*": "Br to 1 Mo (×2)", "Br*": "Br to 1 Mo and 1 Si", "SiHBr2*": "Br to 1 Mo (×2); Si to 1 Mo and 1 Si"}, "along_the_path": {"before": {"eV_against_the_top_on_the_structures_mesh": -0.01, "parting_Br1–Si2_Å": 2.21, "bonded": "H to 1 Mo"}, "top": {"eV_against_the_top_on_the_structures_mesh": 0.0, "parting_Br1–Si2_Å": 2.21, "bonded": "H to 1 Mo"}, "after": {"eV_against_the_top_on_the_structures_mesh": -0.61, "parting_Br1–Si2_Å": 2.29, "bonded": "Si to 1 Mo; H to 1 Mo; Br to 1 Si"}}, "at_the_top": {"bonds_to_the_slab_Å": {"H3–Mo(s)": [1.92]}, "own_bonds_Å": {"Br1–Si2": 2.21, "Si2–H3": 1.53, "Si2–Br4": 2.21, "Si2–Br5": 2.21}, "bader_charge_e": -0.08, "bader_charges_e": {"Br1": -0.63, "Si2": 2.46, "H3": -0.64, "Br4": -0.64, "Br5": -0.63}, "work_function_eV": {"clean": 4.7, "with_it": 4.6}, "d_band_centre_of_the_bonded_atoms_when_clean_eV": -0.28, "largest_move_of_a_slab_atom_Å": 0.1, "wavenumbers_cm-1": "34i 5i 13 20 50 59 106 107 128 269 451 458 462 781 1959", "structure_Å": "Br1 0.00 0.00 3.74; Si2 -1.03 1.72 2.79; H3 -1.36 1.17 1.41; Br4 0.19 3.55 3.02; Br5 -3.02 2.02 3.70; Mo(s) -1.18 1.47 -0.48"}}, "notes": ["SiHBr3* is taken as it lands from the gas, with no full bond from its Si to the slab. A form with one may be much lower, and may be the one in which it lands on another face.", "In RPBE the reactant lies above the free molecule at this structure, so that method's rates here mean little.", "In RPBE the top lies below the reactants or the products, so the barrier is only the rise to the higher of those."], "doubts": ["Some of these results are doubtful; see the notes after them."], "notes_on_the_results": {"doubts": ["On PET-MAD the molecule broke as it landed in 15 of 112 tries, so it probably also has a faster way to split than this one."]}, "run_times": ["a search for a fragment's poses with the learned potential PET-MAD (77 atoms): 428 s on 16 vCPUs (AMD EPYC).", "a search for a step's saddles with the learned potential PET-MAD, 2 runs (77 atoms): 654 to 2,055 s each on 16 vCPUs (AMD EPYC).", "rev-vdW-DF2 search for a saddle and its ends in our DFT code, with the learned potential PET-MAD choosing the steps, 2 runs (77 atoms): 548 to 1,292 s each on 16 vCPUs (AMD EPYC).", "rev-vdW-DF2 relaxation of a slab in our DFT code (72 atoms): 31 s on 16 vCPUs (AMD EPYC).", "rev-vdW-DF2 single point on a slab in our DFT code, with a search for lower electronic states, 3 runs (72 to 77 atoms): 15 to 394 s each on 16 vCPUs (AMD EPYC).", "r²SCAN+rVV10 single point on a slab in our DFT code, with a search for lower electronic states, 2 runs (72 to 77 atoms): 108 to 228 s each on 16 vCPUs (AMD EPYC, Intel Xeon).", "optB88-vdW single point on a slab in our DFT code, with a search for lower electronic states, 2 runs (72 to 77 atoms): 43 to 73 s each on 16 vCPUs (AMD EPYC).", "RPBE single point on a slab in our DFT code, with a search for lower electronic states, 2 runs (72 to 77 atoms): 35 to 59 s each on 16 vCPUs (AMD EPYC).", "searches for saddles and their ends with a learned potential, and not DFT (77 atoms): 17 s on one shared H100.", "rev-vdW-DF2 force constants of an adsorbate by finite differences in our DFT code (77 atoms): 531 s on 16 vCPUs (AMD EPYC)."]}